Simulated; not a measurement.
{"formula": "CaLaO(BO3)", "space_group": "Pnma", "property": "band gap under pressure", "method": {"name": "r²SCAN, from cells of slightly less and more volume with the shape and atoms relaxed, at 0 K", "program": "dft", "known_error": "In our tests of r²SCAN on nine mostly stiff crystals without moments, the gap's dE/d ln V was on average 1.0 eV from the measured one and its dE/dP 7 meV per GPa, though a soft crystal's error per GPa can be many times that."}, "notes": ["The remaining notes are on the crystal's structure and ground state.", "The gap in r²SCAN is typically 20 to 30% too narrow, by our tests."], "structure": {"cell": {"a": 10.615, "b": 3.788, "c": 10.026}, "sites": [["Ca", "4c", 0.0764, 0.25, 0.1904], ["La", "4c", 0.1293, 0.25, 0.5802], ["B", "4c", 0.1875, 0.25, 0.872], ["O", "4c", 0.0621, 0.25, 0.8327], ["O", "4c", 0.2179, 0.25, 0.0065], ["O", "4c", 0.2813, 0.25, 0.7746], ["O", "4c", 0.4938, 0.25, 0.1072]], "relaxed_in": "r²SCAN", "starting_structure": "a guess, made by putting other elements into another crystal's structure, and relaxing or resizing it with learned potentials"}, "values": {"gap_slope_with_pressure_meV_per_GPa": 29.2, "gap_slope_with_log_volume_eV": -2.94, "least_direct_gap_slope_with_log_volume_eV": -2.94, "hydrostatic_bulk_modulus_GPa": 101}, "ground_state": {"method": "r²SCAN", "program": "dft", "energy_above_hull_meV_per_atom": 29, "band_gap_eV": 4.38, "magnetic_order": "none"}, "notes_on_the_results": {"notes": ["With 2% less and more volume (steps of 0.02 in ln V), and the shape and atoms relaxed, the pressure changes by +2.11 and −1.92 GPa, which is a bulk modulus of 101 GPa. Each 1% of volume changes a by 0.30%, b by 0.42% and c by 0.28%.", "The r²SCAN gap changes by +58 meV when squeezed and by −60 meV when stretched, so dE/d ln V is −2.94 eV and dE/dP is 29.2 meV per GPa.", "The gap stays direct, so the least direct gap has nearly the same slope."]}, "run_times": {"this_property": ["r²SCAN relaxation in a fixed cell, 6 runs (28 atoms, 96 k-points): from 17 s (4 steps) to 35 s (6 steps) on 16 vCPUs (AMD EPYC), summing to 2.5 min.", "r²SCAN single point with band energies, 3 runs (28 atoms, 24 k-points, bands at 36 k-points): 13 to 14 s each on 16 vCPUs (AMD EPYC), summing to 40 s.", "Together these used 51 vCPU-minutes."]}}